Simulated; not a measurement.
{"formula": "YAgSeS", "space_group": "Cmm2", "property": "band gap", "method": {"name": "HSE06, without phonons or spin–orbit coupling, but for the values that name the coupling", "program": "dft", "known_error": "In our tests on 80 compounds of Cu or Ag, HSE06 missed the measured gap by 0.35 eV on average, and was usually too narrow."}, "structure": {"cell": {"a": 9.187, "b": 9.682, "c": 4.173}, "sites": [["Ag", "4c", 0.25, 0.25, 0], ["Y", "2a", 0, 0, 0.1797], ["Y", "2b", 0, 0.5, 0.7296], ["Se", "4e", 0, 0.2032, 0.6828], ["S", "4d", 0.3008, 0, 0.2236]], "relaxed_in": "r²SCAN", "starting_structure": "a calculated one from the Open Quantum Materials Database"}, "values": {"band_gap_eV": 1.84, "gap_type": "direct", "valence_top_at": "Γ", "conduction_bottom_at": "Γ", "least_direct_gap_eV": 1.84, "band_gap_with_spin_orbit_eV": 1.83}, "ground_state": {"method": "r²SCAN", "program": "dft", "energy_above_hull_meV_per_atom": 21, "band_gap_eV": 1.33, "magnetic_order": "none"}, "notes_on_the_results": {"notes": ["The gap with spin–orbit coupling is HSE06's, less the 0.01 eV that the coupling takes from the gap in r²SCAN on this structure."]}, "run_times": {"this_property": ["HSE06 single point with band energies (8 atoms, 105 k-points, bands at 4 k-points): 24 s on 16 vCPUs (AMD EPYC).", "r²SCAN+SOC single point with band energies (8 atoms, 48 k-points, with a search for the band edges over many further k-points): 20 s on 16 vCPUs (AMD EPYC).", "Together these used 12 vCPU-minutes.", "Of these, the runs added for a study of the band edges with spin–orbit coupling (methods run: r²SCAN+SOC) used 5.3 vCPU-minutes.", "A calculation may also rest on runs that weren't added for it."]}}